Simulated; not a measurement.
{"formula": "Rb2CeNdSe4", "space_group": "P2/m", "property": "relaxed structure and formation energy", "method": {"name": "r²SCAN+rVV10", "program": "our DFT code"}, "notes": ["A learned potential took the relaxation's first steps, and DFT finished it. No distortion of lower symmetry was looked for, except any that an order of spins or orbitals brings, so the crystal may be unstable against one.", "The hull is built from a list of measured and predicted phases of these elements, in the same method. Most of those were relaxed by a learned potential and then loosely by DFT, which in a few left the potential's cell as it was.", "A label such as Rb1 counts that element's sites, in the structure's order.", "The formation energy is relative to bcc Rb, fcc Ce, double hcp Nd and trigonal Se.", "Our list of phases has no other structure of this formula, so none was compared.", "Nd is calculated as trivalent, with its 4f electrons held in the core, so their moment and levels are left out. Its PAW file is pslibrary's, regenerated with an added f projector that was set by agreement with VASP.", "Holding 4f in the core leaves false steps in formation energy from one lanthanide to the next. The energy above the hull mostly cancels these steps. r²SCAN leaves the 4f electron of trivalent Ce at the Fermi level, which can make an insulator a metal. A partly filled 4f shell has several states in r²SCAN, and a calculation can end in one that is up to 0.1 eV per atom above the lowest. A frozen 4f shell overstates the lanthanides' contraction. In our r²SCAN tests against measured cells, insulators' volumes were typically 2% too large with Pr or Nd and 1 to 2% too small with Dy to Tm, against 0.5% too large with Y, La or Lu.", "Its gap is called direct or indirect in the zone of the magnetic cell, which is twice as large as the crystal's primitive cell and folds its bands.", "r²SCAN+rVV10 can choose the wrong magnetic order, or give one to a crystal that really has none.", "The moment on Ce is the spin alone, without the orbital moment, which opposes the spin and is usually larger."], "caution": "Some of these results are doubtful; see the notes after them.", "structure": {"cell": {"a": 7.559, "b": 4.364, "c": 8.286, "beta": 107.69}, "sites": [["Rb", "1a", 0, 0, 0], ["Rb", "1e", 0.5, 0.5, 0], ["Ce", "1f", 0, 0.5, 0.5], ["Nd", "1g", 0.5, 0, 0.5], ["Se", "2m", 0.236, 0, 0.7033], ["Se", "2n", 0.2669, 0.5, 0.2966]], "relaxed_in": "r²SCAN+rVV10", "before_relaxation": {"source": "a calculated one from the Alexandria database", "space_group": "P2/m", "cell": {"a": 7.618, "b": 4.401, "c": 8.393, "beta": 107.6}, "sites": [["Rb", "1a", 0, 0, 0], ["Rb", "1e", 0.5, 0.5, 0], ["Ce", "1f", 0, 0.5, 0.5], ["Nd", "1g", 0.5, 0, 0.5], ["Se", "2m", 0.2336, 0, 0.6999], ["Se", "2n", 0.267, 0.5, 0.2994]]}}, "values": {"formation_energy_eV_per_atom": -2.021, "energy_above_hull_meV_per_atom": 0, "band_gap_eV": 0.92, "gap_is_direct": true, "least_direct_gap_eV": 0.92, "density_g_per_cm3": 4.92, "volume_Å3_per_atom": 32.55, "magnetic_order_without_the_4f_moments_of_Nd": "antiferromagnetic", "kind_of_order_is_decided_in_this_method": false, "net_moment_without_the_4f_moments_of_Nd_μB_per_formula_unit": 0.0, "dimensions_of_bonding": 3, "is_polar": false, "nearest_neighbours_Å": {"Nd–Se": 2.98, "Ce–Se": 2.99, "Rb–Se": 3.43}, "neighbours": {"Rb1": "6 Se (4 at 3.44 and 2 at 3.45 Å) [RbSe₆ octahedron, angles 79 to 101°]", "Rb2": "6 Se (2 at 3.43 and 4 at 3.44 Å) [RbSe₆ octahedron, angles 78 to 102°]", "Ce": "6 Se (4 at 2.99 and 2 at 3.00 Å) [CeSe₆ octahedron, angles 86 to 94°]", "Nd": "6 Se at 2.98 Å [NdSe₆ octahedron, angles 86 to 94°]", "Se1": "1 Nd at 2.98 Å, 2 Ce at 2.99 Å and 3 Rb (2 at 3.44 and 1 at 3.45 Å)", "Se2": "2 Nd at 2.98 Å, 1 Ce at 3.00 Å and 3 Rb (1 at 3.43 and 2 at 3.44 Å)"}, "lowest_mixture_of_other_formulas": [{"formula": "RbCeSe2", "space_group": "R-3m", "share_of_atoms": 0.5, "formation_energy_eV_per_atom": -2.017, "structure_is_from": "the Materials Project"}, {"formula": "RbNdSe2", "space_group": "R-3m", "share_of_atoms": 0.5, "formation_energy_eV_per_atom": -2.024, "structure_is_from": "the Materials Project"}], "energy_above_that_mixture_meV_per_atom": 0}, "notes_on_the_results": {"notes": ["Through its 6 Se, Ce shares edges with 2 Ce and 4 Nd. Through its 6 Se, Nd shares edges with 4 Ce and 2 Nd. That count leaves out Rb.", "The magnetic order is undecided, since the lowest states are too close to rank with confidence.", "The gap depends on the order: in r²SCAN+rVV10 and on the same k-points, another state, with a net moment of 1.0 μB per formula unit, has a gap that is 0.06 eV narrower.", "Beside the open 4f shell of trivalent Ce, the gap in r²SCAN+rVV10 usually opens at the 4f levels, and one of this size was typically a third of HSE06's in our tests."], "on_the_method": {"known_error": "On compounds with a large volume per atom in our tests, it missed measured formation enthalpies by 0.06 eV per atom and volumes by 1.7% on average. Its competing phases and elements may have used any of our builds. Put on one zero, their energies agreed within 0.13 meV per atom in nine of ten, but about one magnetic run in fifty ended in another state."}}, "run_times": {"relaxation_and_ground_state": ["The learned potential PET-OMat, first guess at the structure, which DFT may not use (8 atoms): 7 s on 4 vCPUs (Intel Xeon).", "Our DFT code, r²SCAN+rVV10 single point, 7 runs (8 atoms, spin-polarised): from 17 s (50 k-points, light settings) to 24 s (36 k-points) on 4 vCPUs (AMD EPYC), summing to 2.2 min.", "Our DFT code, r²SCAN+rVV10 single point, 11 runs (spin-polarised): from 15 s (16 atoms, 25 k-points, light settings) to 65 s (8 atoms, 192 k-points) on 16 vCPUs, summing to 5.0 min.", "Our DFT code, r²SCAN+rVV10 relaxation (8 atoms, 72 k-points, spin-polarised, 6 steps): 44 s on 16 vCPUs (AMD EPYC).", "Our DFT code, r²SCAN+rVV10 single point (8 atoms, 50 k-points, light settings): 4 s on 4 vCPUs (AMD EPYC).", "Our DFT code, r²SCAN+rVV10 single point with band energies, 2 runs (16 atoms, 80 k-points, spin-polarised): 31 s (bands at 26 k-points) and 2.0 min (bands at 83 k-points) on 16 vCPUs.", "Together these used 2.4 vCPU-hours."]}}